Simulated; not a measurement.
{"formula": "Eu3Bi2S4F4", "space_group": "I4/mmm", "property": "magnetic moments under pressure", "method": {"name": "r²SCAN+rVV10, from cells of slightly less and more volume with the shape and atoms relaxed, at 0 K", "program": "dft", "known_error": "In our tests of r²SCAN on three strongly magnetic metals, the net moment's fall with pressure was within 12% of the measured one in two of them, but three times too small in YFe₂, and in 29 crystals whose d ln m/d ln V was 1 or more, another meta-GGA found no magnetic order in half, and typically differed by a factor of two in the rest."}, "notes": ["The values leave out spin–orbit coupling.", "The remaining notes are on the crystal's structure and ground state.", "r²SCAN puts Eu's filled 4f levels too high, which narrows the gap of a compound of divalent Eu or closes it, and its volume can be 5% too small."], "caution": "Some of these results are doubtful; see the notes after them.", "values": {"log_moment_slope_with_log_volume": 0.04, "hydrostatic_bulk_modulus_GPa": 66.9}, "structure": {"cell": {"a": 4.044, "c": 32.041}, "sites": [["Eu", "2a", 0, 0, 0], ["Eu", "4e", 0, 0, 0.4076], ["Bi", "4e", 0, 0, 0.1994], ["S", "4e", 0, 0, 0.1194], ["S", "4e", 0, 0, 0.3005], ["F", "8g", 0, 0.5, 0.0427]], "relaxed_in": "r²SCAN+rVV10", "starting_structure": "a calculated one from the Open Quantum Materials Database"}, "ground_state": {"method": "r²SCAN+rVV10", "program": "dft", "energy_above_hull_meV_per_atom": 16, "magnetic_order": "ferromagnetic", "kind_of_order_is_decided_in_this_method": false}, "notes_on_the_results": {"notes": ["With 2% less and more volume (steps of 0.02 in ln V), and the shape and atoms relaxed, in the same magnetic order, the pressure changes by +1.41 and −1.27 GPa, which is a bulk modulus of 66.9 GPa. Each 1% of volume changes a by 0.24% and c by 0.53%.", "The integral of the spin density's size, which is 1.59 μB per atom, changes by −0.08% when squeezed and by +0.08% when stretched, so d ln m/d ln V is 0.04. The net moment changes by −0.015 and +0.015 μB per formula unit.", "Its elastic constants didn't settle whether the structure is mechanically stable, and these results are for it with its symmetry kept.", "The remaining notes are on the crystal's structure and ground state.", "The magnetic order is undecided, since the lowest states are too close to rank with confidence.", "r²SCAN+rVV10 can choose the wrong magnetic order in a metal."]}, "run_times": {"this_property": ["r²SCAN+rVV10 relaxation in a fixed cell, 5 runs (13 atoms, 324 k-points, spin-polarised): from 22 s (1 step) to 60 s (5 steps) on 16 vCPUs (AMD EPYC), summing to 3.5 min."]}}